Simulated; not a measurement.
{"formula": "AgSO4·H2O", "space_group": "P-1", "property": "Bader charges", "method": {"name": "r²SCAN, with Bader's analysis of the density", "program": "our DFT code", "known_error": "In our tests on over 100 crystals, our DFT code's and VASP's mean charges of an element differed by 0.01 e in the median, and by about 0.3 e at most, in perchlorates, where our DFT code's match a calculation with all the electrons."}, "notes": ["Sites are numbered by element in the order of the structure's list, and are given only where an element's atoms differ by 0.05 e or more.", "A Bader charge is not an oxidation state: in a salt it's usually smaller, and in an alloy it also counts how the atoms share the space.", "Our own script averages the atoms' charges, and gives any maximum of the density on a bond between two like atoms of a non-metal or metalloid to those atoms.", "The remaining notes are on the crystal's structure and ground state.", "r²SCAN can choose the wrong magnetic order, or give one to a crystal that really has none."], "caution": "The crystal's structure or ground state is in some doubt; see the notes after the results.", "structure": {"cell": {"a": 5.141, "b": 5.402, "c": 7.912, "alpha": 106.43, "beta": 105.08, "gamma": 92.77}, "sites": [["Ag", "1a", 0, 0, 0], ["Ag", "1f", 0.5, 0, 0.5], ["H", "2i", 0.0048, 0.2592, 0.6795], ["H", "2i", 0.2035, 0.6201, 0.2207], ["S", "2i", 0.3826, 0.6801, 0.7664], ["O", "2i", 0.1455, 0.7886, 0.275], ["O", "2i", 0.2695, 0.4261, 0.631], ["O", "2i", 0.2762, 0.7226, 0.9282], ["O", "2i", 0.3149, 0.3171, 0.1724], ["O", "2i", 0.3177, 0.8994, 0.6904]], "relaxed_in": "r²SCAN", "starting_structure": "a calculated one from the Open Quantum Materials Database"}, "values": {"mean_charges_e": {"Ag": 1.15, "H": 0.65, "S": 4.06, "O": -1.3}, "charges_of_unlike_sites_e": {"O1": -1.17, "O2": -1.39, "O3": -1.31, "O4": -1.33, "O5": -1.32}, "mean_basin_volumes_Å3": {"Ag": 16.4, "H": 1.6, "S": 3.6, "O": 15.5}}, "ground_state": {"method": "r²SCAN", "program": "our DFT code", "energy_above_hull_meV_per_atom": 0, "magnetic_order": "antiferromagnetic"}, "notes_on_the_results": {"notes": ["The remaining notes are on the crystal's structure and ground state.", "Without a U, the gap in r²SCAN of a compound with moments on an open d shell can be several times too narrow."]}, "run_times": {"this_property": ["Our DFT code, r²SCAN single point with Bader charges (36 atoms, 120 k-points, spin-polarised): 96 s on 16 vCPUs (AMD EPYC)."]}}